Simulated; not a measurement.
{"formula": "NaAu(CN3S2)2·3H2O", "space_group": "P-1", "property": "surface energy and band edges", "of": {"face": "(0 0 1)", "termination": "H, with O at 0.23 Å beneath it as cut"}, "method": {"name": "r²SCAN+rVV10 on a slab, with HSE06 for the band edges that are marked so", "program": "dft", "known_error": "In our tests on ten faces, ionisation energies were on average 0.4 eV off in HSE06 and 0.8 in r²SCAN, and up to 1.1 and 1.7 too low (MgO), and seven faces' affinities 0.3 and 0.4 eV off on average, and up to 0.9 and 1.2; the surface energy is untested."}, "notes": ["The band edges are the crystal's own, and leave out the face's states in the gap.", "Layers, chains or molecules can stay where the learned potential left them, with forces under the limit, so the outer atoms' moves are unsure.", "The slab is bare and stoichiometric. A learned potential (PET-OMat) chose its cut and starting positions, from which r²SCAN+rVV10 relaxed it, with its middle held. A reconstruction may have been missed.", "The values leave out spin–orbit coupling.", "The remaining notes are on the crystal's structure and ground state.", "In our tests on compounds of Rh, Ir, Pd, Pt or Au with oxygen or a halogen, the gap in r²SCAN+rVV10 was typically 30 to 50% narrower than HSE06's, which may itself be too wide."], "structure": {"cell": {"a": 3.647, "b": 12.289, "c": 13.911, "alpha": 101.39, "beta": 92.59, "gamma": 98.99}, "sites": [["Na", "2i", 0.2148, 0.2835, 0.3777], ["Au", "2i", 0.184, 0.3887, 0.9683], ["C", "2i", 0.0442, 0.7319, 0.2565], ["C", "2i", 0.2518, 0.2395, 0.1262], ["O", "2i", 0.2186, 0.5914, 0.6453], ["O", "2i", 0.338, 0.3796, 0.5461], ["O", "2i", 0.3411, 0.8377, 0.5923], ["N", "2i", 0.1168, 0.7541, 0.3546], ["N", "2i", 0.2641, 0.1956, 0.2065], ["N", "2i", 0.3124, 0.8568, 0.3885], ["N", "2i", 0.3548, 0.0927, 0.1863], ["N", "2i", 0.3989, 0.9169, 0.3253], ["N", "2i", 0.4113, 0.0535, 0.0972], ["H", "2i", 0.1802, 0.328, 0.5798], ["H", "2i", 0.2554, 0.5183, 0.6075], ["H", "2i", 0.2126, 0.5811, 0.7125], ["H", "2i", 0.353, 0.8598, 0.5289], ["H", "2i", 0.4093, 0.9087, 0.6396], ["H", "2i", 0.4118, 0.6221, 0.429], ["S", "2i", 0.1504, 0.3713, 0.1296], ["S", "2i", 0.2131, 0.3923, 0.804], ["S", "2i", 0.2303, 0.846, 0.2108], ["S", "2i", 0.3523, 0.1475, 0.026]], "relaxed_in": "r²SCAN+rVV10", "starting_structure": "a measured one from the Crystallography Open Database", "slab": {"atoms": 92, "thickness_A": 27.2, "surface_cell": {"a": 3.65, "b": 12.29, "gamma": 99.0}}}, "values": {"surface_energy_J_per_m2": 0.26, "ionisation_energy_eV": 4.88, "electron_affinity_eV": 2.78, "ionisation_energy_hse06_eV": 5.27, "electron_affinity_hse06_eV": 2.45, "gap_at_face_eV": 1.98, "filled_surface_states_above_valence_top_eV": 0.12, "tensile_surface_stress_averaged_over_directions_N_per_m": 0.2, "outer_atoms_move_out_from_slab_middle_A": {"H": 0.02}}, "ground_state": {"method": "r²SCAN+rVV10", "program": "dft", "energy_above_hull_meV_per_atom": 243, "magnetic_order": "none"}, "notes_on_the_results": {"notes": ["The cut breaks 4.5 Na–O (2.39 Å) bonds per nm², besides 4.5 H···N (1.94 Å) hydrogen bonds, for the two new faces together."]}, "run_times": {"this_property": ["The learned potential PET-OMat, first guess at the structure, which DFT may not use (46 atoms): 14 s on 4 vCPUs (Intel Xeon).", "The learned potential PET-OMat, screening and relaxations of candidate slabs, 4 runs: from 3.5 min (at most 128 atoms, 1 face) to 23 min (at most 200 atoms, 7 faces) on 16 vCPUs, summing to 43 min.", "r²SCAN+rVV10 relaxation in a fixed cell, 9 runs (cell with vacuum): from 53 s (46 atoms, 10 k-points, 7 steps) to 5.2 min (138 atoms, 4 k-points, 10 steps) on 16 vCPUs, summing to 19 min.", "r²SCAN+rVV10 single point, 16 runs: from 7 s (46 atoms, 28 k-points) to 2.0 min (230 atoms, 4 k-points, cell with vacuum) on 16 vCPUs, summing to 9.7 min.", "r²SCAN+rVV10 single point with band energies, 5 runs: from 17 s (46 atoms, 20 k-points, bands at 1 k-point) to 5.7 min (230 atoms, 4 k-points, bands at 14 k-points, cell with vacuum) on 16 vCPUs, summing to 9.0 min.", "HSE06 single point with band energies (46 atoms, 20 k-points, bands at 2 k-points): 71 s on 32 vCPUs (Intel Xeon).", "HSE06 single point, 4 runs (cell with vacuum): from 47 s (138 atoms, 1 k-point) to 65 s (46 atoms, 4 k-points) on 16 vCPUs, summing to 3.6 min.", "Together these used 23 vCPU-hours.", "These runs were for 5 cuts of its faces together."]}}